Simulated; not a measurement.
{"material": "amorphous SiO₂/largely crystalline HfO₂ with an oxide layer of 50% Lu and 50% Y", "family": "dipole layers between amorphous silica and largely crystalline hafnia", "design": {"dopant": "Lu", "codopant": "Y", "share": 50}, "added_cations_1e14_per_cm2": {"Lu": 3.63, "Y": 3.63}, "method": "Learned potentials made this structure. NEP89 quenched the two films, and PET-MAD relaxed them, and then, with every mass set to 25 u, melted the middle of the stack at 5000 K, held it at 3200 K for 4.5 ps, cooled it to 1400 K in 9 ps and then to 100 K, and relaxed it. r²SCAN at 500 eV (PAW, Γ point, dipole correction) then relaxed it for up to 12 steps, towards 0.12 eV/Å. Atoms tagged 0 stayed where the potentials put them, and those tagged 2 moved as one body. The undoped stacks' and crystalline oxides' values were calculated beforehand in the DFT code, with the same PAW files. A threshold shift is the vacuum step of a blank, which is the same stack with a layer of HfO₂, less this stack's.", "check_against_measurements": "This method missed its check: for six elements, differences between mean shifts were 0.32 V off, where 0.25 was allowed and predicting no change gives 0.44. That supports a large change's direction, and not its size. The other quantities are unchecked. No measured shift was compared for Lu. Measured with Y alone, in other stacks: −0.14 V for 0.1 nm of its oxide, and −0.22 V for 0.7 nm (Zheng et al., IEEE Transactions on Electron Devices, 2022).", "limits": "There is no silicon channel, gate metal or fixed charge, and the layer was put at the interface by hand. The potentials have no explicit long-range electrostatics. PET-MAD's energies favour large dipoles more than r²SCAN's do, so it probably exaggerates differences between layers. The slab's free faces can set its gap. The melt's height is fixed by an assumed volume for each oxide, which the added thickness mostly repeats.", "note": "This is one small glass. Its step scatters from glass to glass by 0.6 to 1.2 V, depending on the layer, so only the mean of many is a prediction. A state's shares are as the DFT code divides it among the atoms, and another division would give other shares.", "zero_of_the_shifts": "The blank only adds HfO₂ to HfO₂, which should shift nothing, yet its vacuum step lies 0.26 ± 0.05 V from that of the stack with no layer, for an unknown cause. So the zero of these shifts is unsure by about that much, and those from the blank were mostly more negative than the measured ones.", "threshold_shift_of_all_cells_V": {"mean": -0.373, "standard_error": 0.077, "cells": 128, "mean_from_the_stack_with_no_layer": -0.108}, "r2SCAN": {"vacuum_step_hafnia_less_silica_eV": -1.631, "slab_gap_eV": 3.283, "highest_filled_state_shares": {"O": 0.89, "Si": 0.02, "Hf": 0.0, "Lu": 0.08, "Y": 0.0}, "lowest_empty_state_shares": {"O": 0.44, "Si": 0.0, "Hf": 0.55, "Lu": 0.0, "Y": 0.0}, "threshold_shift_V": -0.224, "largest_force_left_eV_per_angstrom": 0.089, "dopants": {"Lu": {"effective_coordination_number": 4.84, "oxygen_bond_angstrom": 2.198, "share_of_its_oxygens_on_Si": 0.55, "share_of_its_oxygens_on_Hf": 0.5}, "Y": {"effective_coordination_number": 5.74, "oxygen_bond_angstrom": 2.298, "share_of_its_oxygens_on_Si": 0.43, "share_of_its_oxygens_on_Hf": 0.67}}, "Si_O_Si_bridges": 41, "oxygens_on_one_Si": 14, "O_O_bonds": 0}, "structure_from_the_learned_potentials": {"cell_angstrom": [10.5, 10.5, 29.0], "elements": "O O O O O O O O O O Si O O Si O Si O Si Si Si O O Si O Si Si O O O O O O O O O Si Si Si Si O O O O Si Si Si Si O O O O O O Si O Si Si Si O Si Si O O O Si O O O O O O O Hf O O Hf O O O Hf Hf O Hf O Hf Hf Hf Hf O Hf O O Hf O O O Hf Hf Hf O O O O O O O O O O O O Hf Hf O Hf Hf O O O Hf O O Hf O O O O O Hf O O O O O O Hf O O Hf O O O O Hf O O Lu Lu O O O Lu Y Y Lu Y O O Y O O O O O", "tags": "00000010100110011001011100111000000101111111001101010010101110101011111111121122221111221121212211222221111222121122121111112121212212212211222211111111111111111111", "positions_angstrom": [[5.554, 1.892, 6.328], [6.562, 4.452, 5.819], [10.26, 9.547, 7.765], [0.335, 1.472, 8.884], [4.855, 10.169, 7.692], [3.696, 0.195, 5.351], [0.253, 6.703, 10.439], [0.95, 10.071, 5.438], [2.747, 3.454, 17.237], [6.982, 8.707, 7.793], [5.445, 3.518, 6.622], [4.292, 9.319, 13.214], [4.171, 1.772, 12.045], [2.313, 3.588, 6.255], [0.058, 5.784, 8.03], [3.425, 6.96, 9.426], [2.539, 4.124, 14.856], [0.138, 5.9, 6.416], [1.889, 1.726, 8.487], [5.434, 6.172, 11.464], [4.656, 7.613, 8.597], [2.063, 7.8, 8.987], [3.657, 3.521, 15.847], [8.12, 3.984, 9.794], [2.177, 0.62, 5.811], [10.296, 10.442, 9.093], [1.017, 6.058, 14.082], [7.212, 6.016, 15.737], [7.57, 2.032, 11.33], [8.821, 9.131, 5.734], [3.919, 3.954, 6.164], [5.776, 3.847, 8.212], [0.394, 7.495, 6.066], [2.238, 0.575, 7.42], [6.264, 9.827, 5.552], [7.079, 8.624, 11.154], [7.304, 8.705, 6.179], [2.799, 2.283, 11.412], [1.13, 6.399, 9.108], [9.51, 6.173, 17.288], [8.79, 0.262, 9.758], [8.56, 8.135, 10.731], [3.943, 6.793, 10.99], [0.067, 1.941, 12.66], [7.601, 5.665, 6.262], [6.919, 4.729, 9.016], [8.382, 0.645, 11.292], [6.362, 7.431, 11.957], [7.612, 5.646, 7.884], [6.084, 5.587, 10.106], [9.173, 5.46, 5.815], [9.608, 0.632, 12.325], [2.057, 3.175, 7.803], [10.387, 9.056, 6.222], [0.347, 9.417, 10.264], [5.102, 0.3, 6.208], [0.645, 7.618, 13.974], [5.566, 8.991, 8.558], [2.564, 5.551, 9.164], [3.684, 8.394, 14.321], [8.378, 3.492, 11.338], [7.103, 7.134, 5.725], [10.327, 8.081, 15.297], [1.957, 2.213, 5.389], [10.175, 8.124, 11.005], [1.336, 4.87, 5.905], [6.013, 9.231, 10.075], [2.032, 8.446, 14.267], [2.572, 3.86, 11.642], [10.459, 8.107, 12.597], [2.768, 1.749, 9.83], [7.304, 10.04, 11.985], [7.127, 1.292, 15.74], [1.366, 2.445, 20.021], [8.261, 7.409, 19.99], [1.307, 7.419, 22.116], [5.961, 1.008, 17.459], [4.899, 2.393, 20.06], [8.307, 6.053, 23.592], [10.057, 4.754, 23.221], [4.809, 2.17, 22.119], [4.809, 6.05, 23.588], [9.978, 6.402, 19.3], [4.039, 4.745, 19.338], [2.931, 6.549, 19.233], [9.91, 10.213, 19.55], [6.555, 10.003, 23.218], [6.56, 4.757, 23.219], [7.646, 3.27, 16.005], [6.491, 8.364, 19.318], [6.556, 8.53, 21.826], [4.818, 7.245, 20.014], [1.306, 2.168, 22.12], [0.942, 4.861, 18.943], [1.306, 8.859, 23.641], [8.305, 0.801, 23.596], [6.006, 4.638, 19.776], [10.107, 3.112, 19.124], [10.055, 10.004, 23.219], [3.058, 3.28, 21.835], [10.057, 3.28, 21.833], [8.304, 8.86, 23.638], [4.81, 3.61, 23.646], [5.105, 5.145, 12.646], [6.759, 3.312, 18.58], [6.495, 8.288, 17.367], [4.059, 2.018, 15.465], [4.804, 0.801, 23.591], [10.057, 8.53, 21.829], [3.057, 8.531, 21.829], [2.523, 6.417, 17.24], [8.306, 7.418, 22.114], [3.079, 2.928, 19.144], [1.235, 7.206, 20.042], [4.806, 7.419, 22.114], [3.058, 4.754, 23.221], [7.818, 9.994, 19.29], [1.308, 6.049, 23.59], [3.357, 1.013, 18.429], [6.593, 1.209, 19.36], [10.134, 8.64, 18.177], [10.108, 3.388, 17.115], [4.138, 0.334, 16.48], [4.934, 4.5, 15.899], [8.308, 3.611, 23.646], [8.441, 1.996, 20.034], [10.054, 6.001, 21.634], [5.696, 0.007, 15.155], [8.307, 2.168, 22.121], [5.276, 9.986, 19.71], [1.306, 3.608, 23.649], [3.05, 0.752, 21.635], [1.268, 9.954, 20.083], [3.057, 6.003, 21.635], [10.053, 0.752, 21.636], [3.184, 10.052, 19.788], [4.807, 8.858, 23.642], [6.554, 0.752, 21.635], [7.893, 4.754, 17.282], [3.064, 8.526, 18.547], [1.304, 0.8, 23.593], [6.559, 6.002, 21.631], [6.56, 3.281, 21.832], [3.056, 10.006, 23.219], [7.839, 4.524, 12.411], [3.885, 8.819, 15.94], [2.898, 5.251, 13.087], [0.094, 1.333, 16.127], [6.696, 2.063, 13.954], [6.405, 5.862, 18.301], [1.53, 1.535, 12.138], [5.46, 0.566, 13.004], [1.032, 4.968, 16.392], [6.656, 4.259, 14.141], [5.237, 6.665, 16.343], [8.6, 8.312, 16.561], [8.745, 0.136, 16.002], [9.93, 3.114, 11.682], [1.655, 8.602, 16.746], [0.007, 2.212, 14.24], [4.144, 6.845, 14.418], [10.251, 1.155, 18.323], [1.954, 0.183, 16.317], [8.785, 4.701, 19.325]]}, "structure_after_r2SCAN": {"cell_angstrom": [10.5, 10.5, 29.0], "elements": "O O O O O O O O O O Si O O Si O Si O Si Si Si O O Si O Si Si O O O O O O O O O Si Si Si Si O O O O Si Si Si Si O O O O O O Si O Si Si Si O Si Si O O O Si O O O O O O O Hf O O Hf O O O Hf Hf O Hf O Hf Hf Hf Hf O Hf O O Hf O O O Hf Hf Hf O O O O O O O O O O O O Hf Hf O Hf Hf O O O Hf O O Hf O O O O O Hf O O O O O O Hf O O Hf O O O O Hf O O Lu Lu O O O Lu Y Y Lu Y O O Y O O O O O", "tags": "00000010100110011001011100111000000101111111001101010010101110101011111111121122221111221121212211222221111222121122121111112121212212212211222211111111111111111111", "positions_angstrom": [[5.554, 1.892, 6.328], [6.562, 4.452, 5.819], [10.26, 9.547, 7.765], [0.335, 1.472, 8.884], [4.855, 10.169, 7.692], [3.696, 0.195, 5.351], [0.274, 6.703, 10.44], [0.95, 10.071, 5.438], [2.741, 3.786, 17.108], [6.982, 8.707, 7.793], [5.445, 3.518, 6.622], [4.369, 9.551, 12.99], [4.211, 2.006, 11.975], [2.313, 3.588, 6.255], [0.058, 5.784, 8.03], [3.405, 6.988, 9.394], [2.532, 4.353, 14.721], [0.138, 5.9, 6.416], [1.889, 1.726, 8.487], [5.423, 6.225, 11.414], [4.656, 7.613, 8.597], [2.04, 7.81, 8.947], [3.664, 3.816, 15.728], [8.1, 3.929, 9.74], [2.177, 0.62, 5.811], [10.296, 10.442, 9.093], [1.019, 6.303, 14.044], [7.232, 6.271, 15.536], [7.566, 2.014, 11.329], [8.821, 9.131, 5.734], [3.919, 3.954, 6.164], [5.776, 3.847, 8.212], [0.394, 7.495, 6.066], [2.238, 0.575, 7.42], [6.264, 9.827, 5.552], [7.089, 8.642, 11.114], [7.304, 8.705, 6.179], [2.802, 2.408, 11.357], [1.133, 6.394, 9.094], [9.529, 6.51, 17.107], [8.797, 0.269, 9.747], [8.527, 8.111, 10.598], [3.92, 6.851, 10.965], [0.101, 2.033, 12.581], [7.601, 5.665, 6.262], [6.919, 4.729, 9.016], [8.435, 0.654, 11.282], [6.365, 7.462, 11.931], [7.612, 5.646, 7.884], [6.087, 5.623, 10.078], [9.173, 5.46, 5.815], [9.665, 0.692, 12.307], [2.057, 3.175, 7.803], [10.387, 9.056, 6.222], [0.348, 9.41, 10.246], [5.102, 0.3, 6.208], [0.645, 7.854, 13.86], [5.566, 8.991, 8.558], [2.573, 5.566, 9.146], [3.685, 8.648, 14.073], [8.368, 3.494, 11.289], [7.103, 7.134, 5.725], [10.396, 8.4, 15.185], [1.957, 2.213, 5.389], [10.128, 8.121, 10.933], [1.336, 4.87, 5.905], [6.011, 9.279, 10.069], [2.038, 8.71, 13.955], [2.499, 3.98, 11.547], [10.308, 8.184, 12.53], [2.779, 1.78, 9.816], [7.392, 10.025, 11.969], [7.162, 1.549, 15.608], [1.397, 2.811, 19.848], [8.298, 7.79, 19.802], [1.339, 7.802, 21.925], [5.992, 1.302, 17.309], [4.924, 2.726, 19.885], [8.339, 6.436, 23.401], [10.09, 5.137, 23.03], [4.842, 2.553, 21.928], [4.842, 6.434, 23.398], [10.007, 6.75, 19.108], [4.069, 5.1, 19.169], [2.986, 6.914, 19.059], [9.96, 10.516, 19.392], [6.588, 10.386, 23.027], [6.592, 5.14, 23.028], [7.632, 3.522, 15.895], [6.526, 8.737, 19.125], [6.588, 8.913, 21.636], [4.866, 7.603, 19.826], [1.338, 2.551, 21.93], [0.918, 5.202, 18.762], [1.338, 9.242, 23.45], [8.337, 1.184, 23.405], [6.054, 5.036, 19.58], [10.12, 3.466, 18.968], [10.087, 10.388, 23.028], [3.09, 3.663, 21.644], [10.09, 3.663, 21.642], [8.336, 9.243, 23.448], [4.843, 3.993, 23.455], [5.061, 5.201, 12.582], [6.76, 3.668, 18.413], [6.516, 8.633, 17.172], [4.12, 2.32, 15.386], [4.836, 1.184, 23.4], [10.09, 8.913, 21.638], [3.089, 8.914, 21.638], [2.558, 6.743, 17.081], [8.339, 7.801, 21.923], [3.12, 3.271, 18.993], [1.28, 7.545, 19.851], [4.838, 7.802, 21.924], [3.09, 5.137, 23.03], [7.853, 10.355, 19.115], [1.34, 6.432, 23.399], [3.376, 1.364, 18.257], [6.619, 1.573, 19.194], [10.189, 8.967, 18.016], [10.073, 3.726, 16.958], [4.177, 0.604, 16.323], [4.918, 4.822, 15.786], [8.34, 3.994, 23.455], [8.453, 2.386, 19.858], [10.087, 6.384, 21.443], [5.716, 0.272, 15.007], [8.34, 2.551, 21.93], [5.297, 10.332, 19.554], [1.339, 3.991, 23.458], [3.082, 1.135, 21.444], [1.302, 10.258, 19.969], [3.089, 6.386, 21.444], [10.085, 1.135, 21.445], [3.209, 10.415, 19.608], [4.839, 9.242, 23.451], [6.586, 1.136, 21.444], [7.93, 5.06, 17.094], [3.119, 8.896, 18.354], [1.336, 1.183, 23.402], [6.591, 6.385, 21.44], [6.592, 3.664, 21.641], [3.088, 10.389, 23.028], [7.853, 4.589, 12.302], [3.88, 9.087, 15.69], [2.855, 5.441, 12.936], [0.133, 1.616, 16.028], [6.746, 2.303, 13.835], [6.442, 6.215, 18.094], [1.574, 1.621, 12.109], [5.567, 0.797, 12.831], [1.047, 5.28, 16.25], [6.66, 4.472, 14.037], [5.267, 6.981, 16.108], [8.638, 8.648, 16.409], [8.796, 0.41, 15.882], [9.929, 3.132, 11.557], [1.704, 8.89, 16.567], [0.011, 2.43, 14.126], [4.126, 7.093, 14.188], [10.298, 1.489, 18.206], [1.99, 0.47, 16.162], [8.784, 5.063, 19.16]]}, "run_times": ["melt and quench of 2 cells with the learned potential PET-MAD, 64 runs (164 atoms): 2,047 to 5,212 s each on 4 vCPUs (AMD EPYC, Intel Xeon).", "r²SCAN relaxation, 128 runs (164 atoms): 135 to 1,045 s each on 16 vCPUs (AMD EPYC, Intel Xeon).", "HSE06 single point, 4 runs (164 atoms): 810 to 1,024 s each on 16 vCPUs (Intel Xeon)."]}